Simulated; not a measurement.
{"formula": "Ca4BiAsO", "space_group": "I4mm", "property": "effective masses", "method": {"name": "r²SCAN without spin–orbit coupling or phonons, as the bare bands' conductivity masses, averaged over each edge's carriers at 300 K", "program": "The DFT code and BoltzTraP2 26.3.1", "known_error": "Without spin–orbit coupling, masses in compounds of Tl, Pb, Bi, Po or At can be far off, and in our tests on two lead chalcogenides were about four times the measured ones or more."}, "notes": ["A carrier's mass is the harmonic mean over directions.", "The distance to the next band is the least at one k-point, among the states within 0.1 eV of the edge.", "Spin–orbit coupling on its heavy atoms can change the masses markedly.", "Coordinates of k are in the reciprocal axes of the conventional cell.", "The remaining notes are on the crystal's structure and ground state.", "Without spin–orbit coupling, the gap in r²SCAN of a compound of Pb, Bi or Po can be far wider than the real one, as it is in PbTe and Bi₂Te₃.", "With spin–orbit coupling a gap in r²SCAN is usually too narrow, so it needn't be nearer the real one than the gap without."], "structure": {"cell": {"a": 4.613, "c": 16.346}, "sites": [["Ca", "2a", 0, 0, 0], ["Ca", "2a", 0, 0, 0.348], ["Ca", "4b", 0, 0.5, 0.1556], ["Bi", "2a", 0, 0, 0.8023], ["As", "2a", 0, 0, 0.5283], ["O", "2a", 0, 0, 0.142]], "relaxed_in": "r²SCAN", "starting_structure": "a calculated one from the Open Quantum Materials Database"}, "values": {"electron_mass_mₑ": 0.31, "electron_masses_by_direction_mₑ": {"in the ab plane": 0.22, "along c": 1.2}, "electron_density_of_states_mass_mₑ": 0.37, "effective_density_of_conduction_states_at_300_K_per_cm3": 5.6e+18, "conduction_bottom_at": "zone-boundary point k = (0, 0, 1)", "distance_to_the_next_conduction_band_eV": 0.33, "hole_mass_mₑ": 0.42, "hole_masses_by_direction_mₑ": {"in the ab plane": 0.3, "along c": 1.7}, "hole_density_of_states_mass_mₑ": 1.0, "effective_density_of_valence_states_at_300_K_per_cm3": 2.6e+19, "valence_top_at": "Γ", "distance_to_the_next_valence_band_eV": 0.0}, "ground_state": {"method": "r²SCAN", "program": "dft", "energy_above_hull_meV_per_atom": 2, "magnetic_order": "none"}, "notes_on_the_results": {"notes": ["Two bands meet at the valence top, to within 5 meV."]}, "run_times": {"this_property": ["r²SCAN single point with band energies, 2 runs (7 atoms, 75 k-points): 10 s (bands at 48 k-points) and 33 s (bands at 110 k-points) on 4 vCPUs (AMD EPYC).", "r²SCAN single point with band energies, 4 runs (7 atoms, 75 k-points): from 9 s (bands at 241 k-points) to 13 s (bands at 320 k-points) on 16 vCPUs (AMD EPYC), summing to 45 s.", "BoltzTraP2, band interpolation and Boltzmann transport (7 atoms, 5 bands, 626 irreducible k-points): 32 s on 4 vCPUs (AMD EPYC).", "Together these used 17 vCPU-minutes."]}}